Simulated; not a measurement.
{"formula": "Ba2Ca3Zn2", "space_group": "Cmmm", "property": "electric field gradients and quadrupole couplings", "method": {"name": "r²SCAN", "program": "dft", "known_error": "In our tests on 74 crystals, 83 quadrupole couplings of various elements lay typically 10% from the measured ones, and within 25% four times in five, though small ones can be far off."}, "notes": ["The gradients are for atoms at rest. Vzz is the tensor's principal value of largest size. A coupling is the size of eQVzz/h, for the isotope's tabulated quadrupole moment Q (Stone, IAEA, INDC(NDS)-0833, 2021). A site's number counts its element's sites in the structure's order."], "caution": "Some of these results are doubtful; see the notes after them.", "structure": {"cell": {"a": 3.932, "b": 34.049, "c": 3.891}, "sites": [["Ba", "4i", 0, 0.1903, 0], ["Ca", "2c", 0.5, 0, 0.5], ["Ca", "4i", 0, 0.0824, 0], ["Zn", "4j", 0, 0.3726, 0.5]], "relaxed_in": "r²SCAN", "starting_structure": "a calculated one from the Alexandria database"}, "values": {"sites": {"Ba": {"Vzz_1e21_V_per_m2": -3.11, "asymmetry": 0.9, "isotope": "137Ba", "quadrupole_coupling_size_MHz": 17.7, "highest_NQR_line_MHz": 9.99}, "Ca1": {"Vzz_1e21_V_per_m2": -0.71, "asymmetry": 0.19, "isotope": "43Ca", "quadrupole_coupling_size_MHz": 0.696, "highest_NQR_line_MHz": 0.149}, "Ca2": {"Vzz_1e21_V_per_m2": 1.4, "asymmetry": 0.04, "isotope": "43Ca", "quadrupole_coupling_size_MHz": 1.39, "highest_NQR_line_MHz": 0.297}, "Zn": {"Vzz_1e21_V_per_m2": -0.35, "asymmetry": 0.58, "Vzz_axis": "along b", "isotope": "67Zn", "quadrupole_coupling_size_MHz": 1.05, "highest_NQR_line_MHz": 0.296}}}, "ground_state": {"method": "r²SCAN", "program": "dft", "energy_above_hull_meV_per_atom": 35, "magnetic_order": "none"}, "notes_on_the_results": {"notes": ["At Zn, a coarser mesh of k-points changes the gradient by 12%.", "At Ba, Ca1 and Ca2, a coarser mesh of k-points may change the gradient by up to a quarter, or by 0.04 × 10²¹ V/m² where it is small.", "Where the asymmetry is near 1, Vzz's sign and axis say little."]}, "run_times": {"this_property": ["r²SCAN single point with electric field gradients, 2 runs (7 atoms): 14 s (704 k-points) and 23 s (1,512 k-points) on 16 vCPUs (AMD EPYC)."]}}